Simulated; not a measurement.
{"formula": "V3Ni4Pt4", "space_group": "Immm", "property": "orbital make-up of the electronic states", "method": {"name": "r²SCAN, with Löwdin's projections of the states", "program": "our DFT code", "known_error": "In our tests on 61 crystals, our DFT code and VASP agreed within 0.05 eV on a centre and 1 point on a share nine times in ten, but another choice of orbitals often changes a share by 10 to 60% of itself, and typically moves a centre by 0.1 eV, or by 0.3 for an early metal's d and 0.7 for a metal's p."}, "notes": ["Our DFT code projects the states on free atoms' orbitals, made orthogonal by Löwdin's method, and our own script averages over energy, so counts and shares are approximate.", "A shell's centre is the mean energy of the middle 80% of its filled states, over all its element's atoms, and its marks are the means around their 10% and 90% points. Its count includes its share of the bonds, so a formally empty shell has one too.", "Energies are from the Fermi level, and states are counted down to −12 eV, or −17 for V 3d. A shell may have gaps between its marks, so its centre is a mean and needn't be a level. Weight in a distant band can pull a mark far out, and the centre too.", "Densities of states are of both spins, and are converged to about 5%, except beside narrow peaks and in dips. Those at the Fermi level are averaged over about 0.1 eV, so beside a steep edge they take in its tail.", "The rest of the states lies in shells that aren't named, such as most elements' outer s, or in no orbital, as between the atoms. Most metals' empty p shells aren't projected on, so their neighbours' counts and shares take in part of that weight.", "These states are calculated without spin–orbit coupling, which would split Pt 5d.", "The remaining notes are on the crystal's structure and ground state.", "r²SCAN can give a metal moments that are too large, or that the real one lacks, and can choose the wrong order."], "caution": "The crystal's structure or ground state is in some doubt; see the notes after the results.", "structure": {"cell": {"a": 2.666, "b": 3.646, "c": 29.178}, "sites": [["V", "2a", 0, 0, 0], ["V", "4i", 0, 0, 0.3641], ["Ni", "4i", 0, 0, 0.0935], ["Ni", "4i", 0, 0, 0.2698], ["Pt", "4i", 0, 0, 0.1823], ["Pt", "4i", 0, 0, 0.4521]], "relaxed_in": "r²SCAN", "starting_structure": "a calculated one from the Alexandria database"}, "values": {"filled_shells": {"V 3d": {"electrons_per_atom": 3.9, "centre_eV": -2.24, "lower_mark_eV": -5.5, "upper_mark_eV": -0.3}, "Ni 3d": {"electrons_per_atom": 8.8, "centre_eV": -1.89, "lower_mark_eV": -4.0, "upper_mark_eV": -0.6}, "Pt 5d": {"electrons_per_atom": 8.9, "centre_eV": -4.32, "lower_mark_eV": -6.1, "upper_mark_eV": -1.6}}, "states_at_the_fermi_level_per_eV_per_atom": 1.0, "mean_states_per_eV_per_atom_in_ranges_from_the_fermi_level": {"−1.5 to 0 eV": 1.42, "−0.3 to 0 eV": 0.97, "0 to 0.3 eV": 0.91, "0 to 1.5 eV": 0.97}, "shares_at_the_fermi_level_percent": {"Ni 3d": 45, "V 3d": 33, "Pt 5d": 13, "the rest": 8}, "states_at_the_fermi_level_per_eV_per_atom_of_its_element": {"V 3d": 1.22, "Ni 3d": 1.24, "Pt 5d": 0.35}}, "ground_state": {"method": "r²SCAN", "program": "our DFT code", "energy_above_hull_meV_per_atom": 51, "magnetic_order": "ferromagnetic", "kind_of_order_is_decided_in_this_method": false}, "notes_on_the_results": {"notes": ["Within 1.5 eV of the Fermi level the density of states, per eV and atom and averaged over about 0.1 eV, is highest (2.17) at −1.15 eV. It stays above half of that from −2.98 to −0.58 eV, which reaches beyond those 1.5 eV. Within 1.5 eV of the Fermi level it is lowest (0.72) at +0.55 eV.", "The remaining notes are on the crystal's structure and ground state.", "The magnetic order is undecided, since the lowest states are too close to rank with confidence."]}, "run_times": {"this_property": ["Our DFT code, r²SCAN single point with density of states (11 atoms, 13×13×13 k-mesh, 25×25×25 k-mesh for the density of states, spin-polarised): 6.0 min on 16 vCPUs (AMD EPYC)."]}}